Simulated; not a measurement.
{"formula": "SrSeO4", "space_group": "P2_1/c", "property": "relaxed structure and ground state", "method": {"name": "PBEsol", "program": "dft", "in_general": "The crystal is relaxed with density functional theory in a plane-wave PAW code, using PBEsol, a GGA functional, with spin. DFT starts from a learned potential's guess (PET-MAD or PET-OMat) where that lies near the starting structure, and from the starting structure too where the guess goes far. A few collinear magnetic orders are tried wherever a moment survives, and the relaxation keeps the starting symmetry unless such an order lowers it. All this is at 0 K, for perfectly ordered crystals, without zero-point energy, spin–orbit coupling, a Hubbard U or long-range dispersion forces."}, "values": {"volume_Å3_per_atom": 14.43, "density_g_per_cm3": 4.42, "formation_energy_eV_per_atom": -1.765, "band_gap_eV": 3.78, "least_direct_gap_eV": 3.79, "magnetic_order": "none"}, "structure": {"cell": {"a": 6.841, "b": 7.337, "c": 8.619, "beta": 126.79}, "sites": [["Sr", "4e", 0.1816, 0.1561, 0.2806], ["Se", "4e", 0.307, 0.6644, 0.1931], ["O", "4e", 0.1125, 0.6616, 0.6128], ["O", "4e", 0.1874, 0.5033, 0.2468], ["O", "4e", 0.331, 0.6088, 0.0187], ["O", "4e", 0.4101, 0.2154, 0.1233]], "relaxed_in": "PBEsol", "starting_structure": "a measured one from the Crystallography Open Database", "before_relaxation": {"space_group": "P2_1/c", "cell": {"a": 6.874, "b": 7.34, "c": 8.656, "beta": 127.08}, "sites": [["Sr", "4e", 0.1779, 0.1577, 0.2792], ["Se", "4e", 0.3078, 0.6651, 0.1936], ["O", "4e", 0.1158, 0.6625, 0.6154], ["O", "4e", 0.1932, 0.5052, 0.2484], ["O", "4e", 0.3257, 0.6094, 0.0192], ["O", "4e", 0.412, 0.2167, 0.1248]]}}, "measured": ["Measured at an unlisted temperature: a = 6.874 Å, b = 7.340 Å, c = 8.656 Å and β = 127.08° (Effenberger and Pertlik, Zeitschrift für Kristallographie, 1986; COD 9014342). The relaxed volume is 0.6% smaller. In the measured cell, the relaxed fractional coordinates put every atom within 0.04 Å of its measured place."], "notes_on_the_results": {"notes": ["Relaxed SrSeO₄: space group P2_1/c, 24 atoms in the primitive cell, 14.43 Å³ per atom, 4.42 g/cm³", "Neighbours: Sr has 9 O at 2.55 to 2.98 Å [1 more O at 3.33 Å]. Se has 4 O (2 at 1.65, 1 at 1.66 and 1 at 1.67 Å) [SeO₄ tetrahedron, angles 103 to 114°]. O1 has 1 Se at 1.67 Å and 3 Sr (1 at 2.63, 1 at 2.72 and 1 at 2.98 Å). O2 has 1 Se at 1.65 Å and 2 Sr at 2.57 and 2.64 Å. O3 has 1 Se at 1.66 Å and 2 Sr at 2.55 and 2.71 Å. O4 has 1 Se at 1.65 Å and 2 Sr at 2.55 and 2.65 Å.", "Formation energy: −1.765 eV per atom, from fcc Sr (space group Fm-3m), trigonal Se (space group P3_121) and O₂ molecules.", "Magnetism: no moments survive from a start with parallel spins.", "Band gap (PBEsol): 3.78 eV, indirect, from the zone-boundary point k = (0.5, 0, 0) to Γ. The least direct gap is 3.79 eV, at Γ. Here k is in the reciprocal axes of the conventional cell."]}, "run_times": {"this_calculation": ["The learned potential PET-MAD, first guess at the structure, which DFT may not use (24 atoms): 9 s on 4 vCPUs (Intel Xeon).", "PBEsol single point (24 atoms, 36 k-points, spin-polarised): 18 s on 4 vCPUs (AMD EPYC).", "PBEsol single point (24 atoms, 120 k-points): 30 s on 16 vCPUs (Intel Xeon).", "PBEsol relaxation (24 atoms, 36 k-points, 5 steps): 16 s on 16 vCPUs (Intel Xeon).", "PBEsol single point with band energies (24 atoms, 36 k-points, bands at 89 k-points): 9 s on 16 vCPUs (AMD EPYC).", "PBEsol single point with band energies (24 atoms, 36 k-points, bands at 22 k-points): 13 s on 4 vCPUs (AMD EPYC).", "Together these used 17 vCPU-minutes."]}}